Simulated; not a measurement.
{"molecule": "Rh(PF3)3", "what": "How tris(trifluorophosphine)rhodium ionises, takes up an electron and breaks into ions, in the gas", "formula": "F9P3Rh", "ligands": {"PF3": "trifluorophosphine"}, "about": "Each species is calculated as one molecule in vacuum, in its lowest form found. Molecules are chosen to fill series, and some have never been made.", "series": ["The ions of M(PF3)3, in the gas", "The ions of Rh(PF3)ₙ, in the gas", "Ions by the loss of PF3 from M(PF3)3, in the gas", "Ions by the loss of PF3 from Rh(PF3)ₙ, in the gas"], "method": {"program": "PySCF 2.15.1, with density fitting. Our own code converges most of its orbitals, by direct minimisation, moves the atoms, and does some of its sums in a faster order.", "structures": "Relaxed in ωB97X-D3(BJ) and def2-TZVP (def2-SVP on C and H past 12 atoms), with core potentials beyond Kr, and with diffuse s and p functions for an anion. Differences of its forces gave the harmonic vibrations. Hirshfeld's charges and spins rest on spherical, spin-restricted Hartree–Fock atoms in their ground configurations, with fractional fillings.", "search": "A neutral's shapes, conformers and spins were searched with the learned potential OrbMol-v2, and then with DFT. Each ion was relaxed in its likely spins, first in def2-SVP, from the neutral's structure, from forms that the potential proposed and, with up to 8 atoms, from stretched and bent ones. It's the lowest form that any start reached, even if its bonds changed. Other isomers weren't searched for, and may lie lower.", "energies": "Differences of single points on those structures, with all electrons and scalar relativity (X2C), in x2c-TZVPPall with diffuse s, p and d functions (on H, x2c-TZVPall with a diffuse s). Each electronic state is the lowest found in ωB97X-D3(BJ), and the other methods start from it. Open shells are unrestricted, and so is a singlet where that was found to lower it. The main method is ωB97M-V, whose VV10 term is added after convergence, and B2GP-PLYP is a double hybrid. Each species has the spin that is lowest in ωB97M-V, unless all three other functionals put another lower. PBE0, and r²SCAN more so, tend to spread a hole or an extra electron too widely, which makes such ions too stable. An anion counts only if it holds its electron, in ωB97M-V and at its own structure, since the energy of one that doesn't depends on the basis.", "shared_terms": "Every method's value includes the same spin–orbit shift, from two-component X2C with Boettger's screening, in a split-valence basis, with 30% exact and 70% non-collinear Slater exchange, whose spin part is scaled where a transition metal's spin would otherwise change. In tests that scaling itself lowered a state by up to 0.14 eV (2% of an ionisation energy), and which states had it isn't recorded. The shift can also miss much of a degenerate level's lowering, which matters most in small radicals of heavy metals. Adiabatic values and thresholds are for 0 K, with the same unscaled zero-point energies. Vertical ones have none. An affinity is positive where the anion lies below the neutral.", "neutrals_whose_search_was_refined_in_PBE0-D3(BJ)_in_dft": ["Rh(PF3)2", "PF3"]}, "checks_against_measurements": ["On 24 measured vertical ionisation energies of transition metals' compounds (d⁰ and d¹⁰ halides and oxides, metallocenes and two carbonyls), ωB97M-V is off by a mean of 0.22 eV (2.3%), which passes the limit of 5% that was set beforehand, as do its trends. It had no case like this one, so this counts as unchecked.", "On 23 measured adiabatic ionisation energies of transition metals' compounds (small oxides, carbonyls, Cp compounds and three monofluorides), ωB97M-V is off by a mean of 0.22 eV (2.9%), which passes the limit of 5% that was set beforehand, as do its trends. It had no case like this one, so this counts as unchecked.", "On 36 measured adiabatic electron affinities of transition metals' compounds (mostly oxides and carbonyls, with only two halides), ωB97M-V is off by a mean of 0.20 eV (9.8%), which passes the limit of 12% that was set beforehand, as do its trends. It had no case like this one, so this counts as unchecked.", "On 14 measured vertical detachment energies (two thirds of them of metal halides' closed-shell anions), ωB97M-V is off by a mean of 0.13 eV (2.7%), but that is too few to judge. It gave no value for 1 more. Its mean signed error is -2.0%, and its largest is 0.22 eV. Its differences between related molecules are 17% off, and 5 of the 5 that are clearly not zero have the right sign. The other methods' mean errors are PBE0-D3(BJ) 11.1% on 14, r²SCAN-D4 15.0% on 14, B2GP-PLYP-D3(BJ) 5.4% on 14, CCSD(T) 1.2% on 14.", "On 16 measured thresholds of dissociative ionisation (of halomethanes, three hydrides and three carbonyls), ωB97M-V is off by a mean of 0.25 eV (2.1%), which passes the limit of 3% that was set beforehand, as do its trends. It had no case like this one, so this counts as unchecked.", "Vertical affinities and the other thresholds have no check of their own."], "check_of_the_search": "120 of these molecules, of up to 25 atoms, were drawn at random and calculated again from other starts, with twice the search. Of 63 main-group ones, 59 kept their ionisation energies and adiabatic affinity within 0.05 eV (about 0.5% of an ionisation energy), and in 1 a value changed by over 0.2 eV or only one search found the ion. Of 57 with a transition metal, 54 kept their ionisation energies and adiabatic affinity within 0.05 eV (about 0.5% of an ionisation energy), and in none a value changed by over 0.2 eV or only one search found the ion.", "check_in_a_second_code": "Psi4 1.11 repeated ωB97M-V's single points for 56 small molecules drawn at random, from its own first guess and with no search for the electronic state. Of 99 adiabatic ionisation energies and affinities, 88 agree within 0.02 eV (about 0.2% of an ionisation energy, or 1% of an affinity), and 9 differ by over 0.1 eV. In 8 of those Psi4's total energies are the higher, as they would be if it stopped in a higher state. The median difference is 0.3 meV. ", "ionisation": {"vertical_ionisation_energy": {"eV": {"ωB97M-V": 8.29, "PBE0-D3(BJ)": 8.32, "r²SCAN-D4": 8.23, "B2GP-PLYP-D3(BJ)": 8.46}, "agreement": "They agree on its sign, and span 0.23 eV (3% of ωB97M-V's).", "of_which_eV": {"spin–orbit": 0.0}}, "adiabatic_ionisation_energy": {"eV": {"ωB97M-V": 7.32, "PBE0-D3(BJ)": 7.35, "r²SCAN-D4": 7.38, "B2GP-PLYP-D3(BJ)": 7.41}, "agreement": "They agree on its sign, and span 0.09 eV (1% of ωB97M-V's).", "of_which_eV": {"zero-point": 0.06, "spin–orbit": 0.0}}, "the_ion's_relaxation_from_the_neutral's_structure_in_ωB97M-V_eV": -1.04, "the_orbital_that_is_emptied_in_ωB97M-V": {"percent_on": {"Rh 4d": 43, "P 3p": 19, "P 3s": 19, "F 2p": 9, "beyond the free atoms' filled and partly filled shells": 7}, "rms_radius_Å": 1.8, "without_that_electron_it_is_a": "singlet"}}, "attachment": {"vertical_electron_affinity": {"eV": {"ωB97M-V": 2.23, "PBE0-D3(BJ)": 2.19, "r²SCAN-D4": 2.17, "B2GP-PLYP-D3(BJ)": 2.62}, "agreement": "They agree on its sign, and span 0.45 eV (20% of ωB97M-V's).", "of_which_eV": {"spin–orbit": 0.0}}, "adiabatic_electron_affinity": {"eV": {"ωB97M-V": 3.15, "PBE0-D3(BJ)": 3.12, "r²SCAN-D4": 3.19, "B2GP-PLYP-D3(BJ)": 3.5}, "agreement": "They agree on its sign, and span 0.38 eV (12% of ωB97M-V's).", "of_which_eV": {"zero-point": 0.05, "spin–orbit": 0.0}}, "anion's_vertical_detachment_energy": {"eV": {"ωB97M-V": 4.12, "PBE0-D3(BJ)": 4.1, "r²SCAN-D4": 4.07, "B2GP-PLYP-D3(BJ)": 4.57}, "agreement": "They agree on its sign, and span 0.50 eV (12% of ωB97M-V's).", "of_which_eV": {"spin–orbit": -0.01}}, "the_ion's_relaxation_from_the_neutral's_structure_in_ωB97M-V_eV": -0.87, "the_extra_electron's_orbital_in_the_relaxed_anion_in_ωB97M-V": {"percent_on": {"Rh 4d": 54, "P 3p": 19, "P 3s": 13, "F 2p": 8, "beyond the free atoms' filled and partly filled shells": 6}, "rms_radius_Å": 1.7, "without_that_electron_it_is_a": "doublet"}}, "breaking": {"a_threshold_is": "The least energy that an electron has to bring, for two parts at rest in their lowest forms. An ion can appear later than that, since no barrier or rate of breaking is calculated, and attachment happens only at the molecule's resonances, which aren't calculated either. A negative threshold means that the step gives out energy. To break a bond into neutrals or an ion pair, an electron usually has to excite the molecule first, which can take several eV more than the energy given. Only the breaks that are listed were calculated, and another, such as one within a ligand or the loss of H2 or HX, may need less.", "breaks": [{"parts": [{"species": "Rh(PF3)2", "name": "bis(trifluorophosphine)rhodium", "spins": {"Rh(PF3)2": "doublet", "Rh(PF3)2⁺": "singlet", "Rh(PF3)2⁻": "singlet"}, "in_ωB97M-V_eV": {"adiabatic ionisation energy": 7.5, "adiabatic electron affinity": 2.42}}, {"species": "PF3", "name": "phosphorus trifluoride", "spins": {"PF3": "singlet", "PF3⁺": "doublet", "PF3⁻": "doublet"}, "in_ωB97M-V_eV": {"adiabatic ionisation energy": 11.4, "adiabatic electron affinity": -0.36}}], "thresholds": [{"bond dissociation energy at 0 K": "Rh(PF3)3 → Rh(PF3)2 + PF3", "eV": {"ωB97M-V": 1.28, "PBE0-D3(BJ)": 1.41, "r²SCAN-D4": 1.52, "B2GP-PLYP-D3(BJ)": 1.45}, "agreement": "They agree on its sign, and span 0.24 eV (19% of ωB97M-V's).", "of_which_eV": {"zero-point": -0.06, "spin–orbit": 0.0}}, {"dissociative ionisation": "e⁻ + Rh(PF3)3 → Rh(PF3)2⁺ + PF3 + 2 e⁻", "eV": {"ωB97M-V": 8.78, "PBE0-D3(BJ)": 8.93, "r²SCAN-D4": 9.01, "B2GP-PLYP-D3(BJ)": 9.01}, "agreement": "They agree on its sign, and span 0.23 eV (3% of ωB97M-V's).", "of_which_eV": {"zero-point": -0.01, "spin–orbit": 0.0}, "dissociation_energy_of_Rh(PF3)3⁺_into_these_in_ωB97M-V_eV": 1.46}, {"dissociative ionisation": "e⁻ + Rh(PF3)3 → Rh(PF3)2 + PF3⁺ + 2 e⁻", "eV": {"ωB97M-V": 12.68, "PBE0-D3(BJ)": 12.59, "r²SCAN-D4": 12.54, "B2GP-PLYP-D3(BJ)": 12.7}, "agreement": "They agree on its sign, and span 0.16 eV (1% of ωB97M-V's).", "of_which_eV": {"zero-point": -0.02, "spin–orbit": 0.0}, "dissociation_energy_of_Rh(PF3)3⁺_into_these_in_ωB97M-V_eV": 5.36}, {"dissociative attachment": "e⁻ + Rh(PF3)3 → Rh(PF3)2⁻ + PF3", "eV": {"ωB97M-V": -1.14, "PBE0-D3(BJ)": -1.02, "r²SCAN-D4": -1.01, "B2GP-PLYP-D3(BJ)": -1.4}, "agreement": "They agree on its sign, and span 0.39 eV (34% of ωB97M-V's).", "of_which_eV": {"zero-point": -0.09, "spin–orbit": 0.0}, "dissociation_energy_of_Rh(PF3)3⁻_into_these_in_ωB97M-V_eV": 2.0}, {"dissociative attachment": "e⁻ + Rh(PF3)3 → Rh(PF3)2 + PF3⁻", "eV": {"ωB97M-V": 1.64, "PBE0-D3(BJ)": 1.61, "r²SCAN-D4": 1.69, "B2GP-PLYP-D3(BJ)": 1.79}, "agreement": "They agree on its sign, and span 0.18 eV (11% of ωB97M-V's).", "of_which_eV": {"zero-point": -0.14, "spin–orbit": 0.0}, "dissociation_energy_of_Rh(PF3)3⁻_into_these_in_ωB97M-V_eV": 4.79}, {"ion pair": "e⁻ + Rh(PF3)3 → Rh(PF3)2⁺ + PF3⁻ + e⁻", "eV": {"ωB97M-V": 9.14, "PBE0-D3(BJ)": 9.13, "r²SCAN-D4": 9.18, "B2GP-PLYP-D3(BJ)": 9.35}, "agreement": "They agree on its sign, and span 0.22 eV (2% of ωB97M-V's).", "of_which_eV": {"zero-point": -0.09, "spin–orbit": 0.0}}]}], "notes": ["In ωB97M-V the lowest dissociative ionisation here is e⁻ + Rh(PF3)3 → Rh(PF3)2⁺ + PF3 + 2 e⁻, at 8.78 eV. It's the lowest in the other methods too.", "In ωB97M-V the lowest dissociative attachment here is e⁻ + Rh(PF3)3 → Rh(PF3)2⁻ + PF3, at -1.14 eV. It's the lowest in the other methods too."]}, "structures": [{"species": "Rh(PF3)3", "spin": "doublet", "⟨S²⟩_in_ωB97M-V": 0.75, "starts_relaxed": {"by the learned potential": 16, "by DFT": 2}, "in_ωB97X-D3(BJ)": {"parts": [{"part": "Rh", "count": 1, "Hirshfeld_charge_e": 0.0, "Hirshfeld_spin": 0.67}, {"part": "PF3", "count": 1, "distances_Å": {"Rh–P": 2.17}, "Hirshfeld_charge_e": 0.02, "Hirshfeld_spin": 0.12}, {"part": "PF3", "count": 2, "distances_Å": {"Rh–P": 2.215}, "Hirshfeld_charge_e": -0.01, "Hirshfeld_spin": 0.1}], "angles_degrees": {"P–Rh–P": [98, 99, 136]}, "zero_point_energy_eV": 0.863, "atoms_Å": "Rh 0.000 0.000 0.000; F -1.841 2.603 0.598; P -1.836 1.042 0.500; F -2.522 0.729 1.871; F -3.095 0.892 -0.417; F 1.020 2.976 -0.502; P 1.409 1.685 0.285; F 2.899 1.574 -0.185; F 1.678 2.358 1.675; F 0.251 -1.850 -2.721; P -0.750 -1.180 -1.719; F -1.743 -2.385 -1.576; F -1.573 -0.347 -2.752"}}, {"species": "Rh(PF3)3⁺", "spin": "singlet", "spins_relaxed": ["singlet", "triplet"], "starts_relaxed": {"by the learned potential": 20, "by DFT": 4}, "in_ωB97X-D3(BJ)": {"parts": [{"part": "Rh", "count": 1, "Hirshfeld_charge_e": 0.17}, {"part": "PF3", "count": 1, "distances_Å": {"Rh–P": 2.118}, "Hirshfeld_charge_e": 0.26}, {"part": "PF3", "count": 2, "distances_Å": {"Rh–P": 2.278}, "Hirshfeld_charge_e": 0.28}], "angles_degrees": {"P–Rh–P": [89, 90, 178]}, "zero_point_energy_eV": 0.918, "atoms_Å": "Rh 0.000 0.000 0.000; F -1.893 2.132 -1.271; P -1.739 1.208 -0.056; F -1.947 2.199 1.103; F -3.091 0.474 -0.070; F 1.002 3.031 0.765; P 1.059 1.577 1.257; F 2.573 1.342 1.386; F 0.632 1.731 2.723; F -0.075 -2.526 -1.986; P -1.042 -1.525 -1.334; F -2.077 -2.454 -0.686; F -1.822 -0.995 -2.547"}}, {"species": "Rh(PF3)3⁻", "spin": "singlet", "spins_relaxed": ["singlet", "triplet"], "starts_relaxed": {"by the learned potential": 20, "by DFT": 4}, "in_ωB97X-D3(BJ)": {"parts": [{"part": "Rh", "count": 1, "Hirshfeld_charge_e": -0.15}, {"part": "PF3", "count": 3, "distances_Å": {"Rh–P": 2.142}, "Hirshfeld_charge_e": -0.28}], "angles_degrees": {"P–Rh–P": [115]}, "zero_point_energy_eV": 0.817, "atoms_Å": "Rh 0.000 0.000 0.000; F 0.422 1.203 2.996; P 1.003 1.142 1.510; F 2.526 0.936 1.970; F 1.117 2.730 1.385; F -2.017 1.142 -2.285; P -0.507 1.094 -1.771; F -0.335 2.681 -1.827; F 0.122 0.841 -3.225; F -3.031 -1.180 0.152; P -1.546 -1.291 0.729; F -1.506 -2.895 0.689; F -2.026 -1.209 2.250"}}], "run_times": ["search over shapes, conformers and spins, with the learned potential OrbMol-v2 (13 atoms): 26 s on 4 vCPUs (AMD EPYC).", "ωB97X-D3(BJ) relaxations of a neutral species, with its vibrations, and its single points in four functionals and with spin–orbit coupling, and its ions at that structure, its Hartree–Fock orbitals and its dipole in small fields, in PySCF (13 atoms): 2,824 s on 16 vCPUs (Intel Xeon).", "search over the ions' shapes, conformers and spins, with the learned potential OrbMol-v2, 3 runs (4 to 13 atoms): 19 to 46 s each on 4 vCPUs (AMD EPYC).", "ωB97X-D3(BJ) relaxations of a cation, with its vibrations, and its single points in four functionals and with spin–orbit coupling, in PySCF (13 atoms): 1,867 s on 16 vCPUs (AMD EPYC).", "ωB97X-D3(BJ) relaxations of an anion, with its vibrations, and its single points in four functionals and with spin–orbit coupling, in PySCF (13 atoms): 2,353 s on 16 vCPUs (AMD EPYC).", "ωB97X-D3(BJ) relaxations of a neutral species, with its vibrations, and its single points in four functionals and with spin–orbit coupling, and its ions at that structure, its Hartree–Fock orbitals and its dipole in small fields, in PySCF (9 atoms): 1,656 s on 8 vCPUs (AMD EPYC).", "ωB97X-D3(BJ) relaxations of a cation, with its vibrations, and its single points in four functionals and with spin–orbit coupling, in PySCF (9 atoms): 1,339 s on 8 vCPUs (AMD EPYC).", "ωB97X-D3(BJ) relaxations of an anion, with its vibrations, and its single points in four functionals and with spin–orbit coupling, in PySCF (9 atoms): 1,208 s on 8 vCPUs (AMD EPYC).", "ωB97X-D3(BJ) relaxations of a neutral species, with its vibrations, and its single points in four functionals and with spin–orbit coupling, and its ions at that structure, its Hartree–Fock orbitals and its dipole in small fields, in PySCF (4 atoms): 63 s on 4 vCPUs (AMD EPYC).", "ωB97X-D3(BJ) relaxations of a cation, with its vibrations, and its single points in four functionals and with spin–orbit coupling, in PySCF (4 atoms): 135 s on 4 vCPUs (AMD EPYC).", "ωB97X-D3(BJ) relaxations of an anion, with its vibrations, and its single points in four functionals and with spin–orbit coupling, in PySCF (4 atoms): 226 s on 4 vCPUs (AMD EPYC)."]}